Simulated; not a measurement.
{"formula": "AlAs", "space_group": "F-43m", "property": "a calculation that gave no result", "of": {"calculation": "a search for hops in a learned potential", "settings": {"ion": "As", "by": "interstitial"}}, "method": {"name": "a search for hops in a learned potential, for the crystal as relaxed in r²SCAN", "program": "UPET 0.3.1, and the DFT code"}, "notes": ["The remaining notes are on the crystal's structure and ground state.", "The gap in r²SCAN is typically 20 to 30% too narrow, by our tests."], "structure": {"cell": {"a": 5.678}, "sites": [["Al", "4a", 0, 0, 0], ["As", "4c", 0.25, 0.25, 0.25]], "relaxed_in": "r²SCAN", "starting_structure": "a measured one from the Crystallography Open Database"}, "ground_state": {"method": "r²SCAN", "program": "dft", "energy_above_hull_meV_per_atom": 0, "magnetic_order": "none"}, "notes_on_the_results": {"notes": ["No barrier is given for interstitial As, since the learned potential PET-MAD lets the extra As bond to another, as a neutral atom would and an ion wouldn't, so it may have missed the ion's own hops. So DFT had no sound path to calculate. The search ran in the learned potential PET-MAD, in a supercell of 54 atoms that repeats every 12.0 Å, with the crystal's lattice held. The interstitial and its saddles were then relaxed again in a cell of 324 atoms (20.9 Å), whose energies are given. The potential has no notion of charge. The interstitial can rest in several forms. Form A is a pair of As atoms 2.35 Å apart that share one As site. Form B, which is 0.05 eV higher, is at (0.10, 0.29, 0.67), with 1 Al at 2.29 Å and 2 As at 2.39 to 2.56 Å. Energies are counted from the interstitial's lowest form. The interstitial's lowest hops are one from form B to form B, of 0.77 Å, with its saddle at 0.08 eV (0.44 in the smaller cell); one from form A to form B, in which 2 atoms move together, by 1.38 and 1.24 Å, at 0.34 eV. Of 21 candidate hops, 4 were followed to a saddle, and 2 of those proved to be several hops in a row. As the potential relaxes them, without DFT, the hops that it followed to a saddle cross the crystal in all three directions at 0.34 eV. That figure doesn't count as a value. Every barrier, place, length and energy here, but the perfect crystal's, comes from structures that the learned potential relaxed and DFT didn't. The potential's own figures are also in doubt, since the search failed to reach the saddle of a hop that may decide the barrier. Within one search, any second potential only recalculates the energies, with no atom moved, and its figures aren't given here."]}, "run_times": {"this_calculation": ["The learned potential PET-MAD, relaxations and nudged elastic bands for an interstitial's hops (55 atoms, at least 4 paths, minima and saddles relaxed again with 325 atoms): 28 min on 16 vCPUs (AMD EPYC)."]}}